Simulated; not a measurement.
{"material": "an amorphous solid of 10.0% Ga, 25.0% Ge, 65.0% Se by atoms", "nominal_atomic_percent": {"Ga": 10.0, "Ge": 25.0, "Se": 65.0}, "how_its_cells_were_made": "A learned potential (a NEP) cooled 6 melts of about 100 atoms (starting temperature 1200 K) at 0.7 K/ps, under 0.3 GPa, and another, PET-MAD, annealed them. VASP, in r²SCAN+rVV10 without spin, then relaxed each glass's atoms and volume at 0 K. The melts were cooled under a load, which was chosen to bring six trial glasses near their measured densities. So fast a quench leaves more disorder than a real glass has, and the composition may really crystallise or unmix.", "cell": "Number 2 of 6. One cell's values scatter about the glass's.", "atoms_in_the_cell": {"Ga": 10, "Ge": 25, "Se": 65}, "structure": {"method": "A learned potential's quench, last relaxed in r²SCAN+rVV10 by our DFT code.", "cubic_cell_side_angstrom": 14.322, "positions_angstrom": {"Ga": [[1.91, 1.81, 13.91], [6.95, 4.76, 6.74], [3.66, 4.38, 1.41], [5.38, 12.94, 0.63], [11.86, 0.9, 7.29], [12.68, 1.65, 3.59], [12.75, 1.64, 12.07], [5.78, 1.85, 13.48], [13.19, 8.96, 7.06], [11.83, 13.16, 9.7]], "Ge": [[13.88, 9.43, 11.19], [6.11, 1.46, 5.63], [0.82, 2.43, 6.18], [9.56, 7.18, 7.08], [5.43, 12.85, 6.45], [11.24, 9.76, 4.16], [3.76, 4.07, 5.05], [10.92, 4.55, 1.91], [0.82, 12.91, 12.21], [6.02, 9.38, 0.18], [10.08, 3.87, 13.34], [9.29, 10.83, 0.13], [2.82, 10.41, 1.87], [3.83, 10.3, 7.45], [4.27, 4.53, 12.71], [6.97, 11.72, 11.92], [9.52, 13.21, 4.93], [0.38, 9.62, 3.66], [0.83, 0.65, 9.09], [7.24, 4.0, 10.88], [1.38, 7.86, 8.49], [6.38, 9.81, 9.26], [11.28, 13.08, 2.19], [8.88, 7.88, 1.89], [10.51, 5.03, 9.11]], "Se": [[3.1, 12.27, 6.32], [9.4, 2.93, 1.1], [9.66, 7.38, 9.39], [11.65, 10.06, 11.64], [10.81, 1.12, 5.17], [5.0, 12.8, 12.61], [14.02, 2.64, 9.96], [7.27, 12.08, 9.65], [6.55, 7.5, 1.52], [3.7, 9.54, 14.13], [11.98, 12.08, 4.33], [0.25, 10.03, 8.97], [7.69, 3.12, 5.14], [2.7, 5.76, 13.89], [3.63, 2.21, 12.23], [1.42, 4.51, 5.31], [6.04, 0.77, 1.2], [1.7, 13.74, 14.19], [10.84, 9.38, 6.54], [8.59, 5.38, 12.28], [5.24, 5.33, 10.71], [10.53, 2.2, 11.75], [9.79, 6.19, 3.24], [4.61, 4.57, 7.19], [13.59, 13.53, 7.93], [5.86, 4.13, 0.1], [12.7, 4.03, 3.36], [6.17, 10.53, 6.69], [2.44, 1.52, 7.64], [0.19, 10.52, 5.82], [3.04, 8.15, 6.82], [9.08, 12.44, 12.76], [4.47, 5.52, 3.36], [9.82, 8.48, 14.12], [11.0, 10.93, 9.59], [7.41, 7.08, 6.17], [5.99, 0.4, 7.81], [0.07, 3.03, 12.9], [4.06, 1.79, 4.5], [0.62, 11.37, 2.09], [10.24, 0.39, 8.92], [14.23, 7.11, 11.53], [2.16, 13.53, 10.35], [9.07, 13.73, 2.55], [11.71, 5.4, 14.15], [13.84, 6.75, 7.55], [12.72, 0.45, 1.53], [2.21, 2.56, 1.79], [1.03, 10.59, 12.62], [4.23, 12.12, 2.6], [10.85, 5.32, 6.59], [0.32, 0.77, 4.65], [8.99, 9.65, 3.52], [12.78, 13.52, 12.0], [11.51, 11.2, 0.84], [6.5, 13.67, 4.49], [12.8, 8.2, 3.3], [13.15, 2.99, 7.59], [2.43, 8.51, 3.28], [8.2, 3.78, 8.7], [7.1, 1.74, 11.49], [7.15, 11.18, 1.35], [3.95, 10.38, 9.75], [2.07, 7.06, 10.63], [6.83, 9.32, 12.24]]}}, "density": {"method": "The volume that VASP's r²SCAN+rVV10 gave after the learned potential's quench.", "known_error": "It was about 4% under the measured density in 32 chalcogenide glasses and films.", "g_per_cm3": 4.32}, "thermal_conductivity": {"method": "Calculated by the harmonic theory of Allen and Feldman, in r²SCAN+rVV10 without spin, by our plane-wave PAW DFT code. That relaxed the cell's atoms again at its volume, to 0.003 eV/Å, and found its force constants by perturbation theory, at 420 eV and Γ. They were interpolated to 4×4×4 wavevectors, with the long-ranged forces of the Born charges. A mode's diffusivity sums its couplings to the others by the heat flux, and we gave that sum's delta function a Gaussian's standard deviation of 0.43 meV, which is four spacings of the lower half of the modes. The modes have Bose–Einstein statistics, and the structure is frozen at every temperature. Anharmonicity, the long free paths of sound waves, any electrons' heat and a film's interfaces are left out.", "known_error": "It usually reads low, and it failed its check on changes. For about 35 chalcogenide glasses and films at room temperature, it gave a median of about 0.75 of the measured value, and 0.6 to 1.15 for eight in ten. Most bulk selenides read about 0.7, as did Ge₂Sb₂Te₅, the best-measured film, while one laboratory's films and two Te-rich glasses mostly read high. It followed the changes among bulk Ge–Ga–Se glasses, but among like tellurides it did worse than assuming none. Other temperatures are unchecked, and many such glasses soften or crystallise below 600 K.", "at_300_k_w_per_m_k": 0.16, "along_x_y_and_z_at_300_k_w_per_m_k": [0.175, 0.134, 0.169], "by_temperature_w_per_m_k": {"100 K": 0.139, "150 K": 0.15, "200 K": 0.155, "250 K": 0.158, "300 K": 0.16, "400 K": 0.161, "500 K": 0.162, "600 K": 0.163}}, "dielectric_response": {"method": "Perturbation theory in r²SCAN+rVV10 by our DFT code, on one shifted k-point, with the ions' part from the harmonic modes at Γ. One soft mode can dominate that part in a cell.", "known_error": "These weren't checked against measurements, and defect levels in a quenched cell's gap can inflate them. In 99 chalcogenide cells the electronic constant was a median 6% above that of a method in VASP, and the static one 9%. In this cell, the program warned that the k-points may be too few for this response.", "electronic_dielectric_constant": 6.32, "static_dielectric_constant": 9.61, "mean_born_charges_e": {"Ga": 2.33, "Ge": 2.32, "Se": -1.25}}, "run_times": ["r²SCAN+rVV10 relaxation, perturbation theory with a field and Allen–Feldman sums in our DFT code (100 atoms): 2,809 s on 16 vCPUs (AMD EPYC)."]}